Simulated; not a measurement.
{"film": "amorphous In–Zn oxide (In:Zn = 1:5)", "defect": "one added H", "method": "Plane-wave PAW DFT in VASP 6.6.1, with the potentials In_d, Ga_d_GW, Zn, O and H, at 450 eV, in a periodic amorphous cell of about 72 metal atoms, made self-consistent at the one k-point (¼, ¼, ¼). Each run begins with a rough one in PBEsol, which in a charged cell gives a BRMIX warning, as it starts from neutral atoms. Every run is a single point at a structure that r²SCAN relaxed in our DFT code, in a cell that a learned potential had quenched. A defect's structure is a minimum from a search about one site. It needn't be the lowest there, nor its charge the stable one. The cell has one defect for about 100 O, and a uniform background cancels any charge. Its O are matched to the perfect film's by the least movement, which also names any vacant site, and a distance from the defect is from the nearest of that site and its H. r²SCAN and LAK are meta-GGAs, and HSE06 is a screened hybrid. A hyperfine coupling, as ESR or ENDOR sees it, is between the cell's one unpaired electron and a nucleus, with the atoms at rest, scalar relativity and no spin–orbit coupling. It has an isotropic (Fermi contact) part and a dipolar one, and its principal values include both. The core's polarisation is included for O, and left out for the metals. The nuclear g-factors are 5.586 for ¹H, −0.758 for ¹⁷O, 1.231 for ¹¹⁵In, 1.344 for ⁶⁹Ga and 0.350 for ⁶⁷Zn, from PySCF's table. An atom's spin is that within its own sphere, so the atoms' spins add up to less than one, and H's small sphere holds only about 37% of a neutral H atom's. The spread is the share of the atoms over which the spin lies, by the participation ratio of their spins' sizes. The pattern's standard deviation is that in field of all the ESR lines together, resolved splittings included, from the couplings of all the cell's In, Ga and H, taken as those isotopes, over all directions, at a g of 2 and in a much greater field. It isn't one line's width, and where one nucleus gives most of it, ESR may see separate lines. In, Ga and Zn count as bonded to O within 2.65, 2.35 and 2.5 Å, and to H within 2.45, 2.2 and 2.25, and H to O within 1.3.", "film's_making": "The film is modelled by 6 cubic, periodic and stoichiometric cells of 150 atoms, with no surface and no hydrogen of their own. A learned potential cooled each from a melt, at 30 K/ps from 1,900 to 700 K, at no pressure. Most compositions were cooled more slowly, but those like this one then tend to crystallise. 2 more of this film's cells were dropped for beginning to crystallise. r²SCAN relaxed the cells to zero pressure, though a cube keeps a shear stress of about 1 GPa, and aged them: it put a vacancy (neutral, and +2) or a proton at each O, or a hydride beside each metal atom, relaxed, undid that and relaxed again, and kept any form that was over 0.04 eV lower with no O–O or metal–metal bond. A wider search can still find lower ones. A sputtered or ALD film isn't made so, and its structure may differ.", "known_errors": "Such a form is almost never the stable one, and many sites have none. Of about 2,100, 99% lay over the mean of the two neighbouring charges in HSE06, and a neutral H atom by 1.7 to 3.2 eV. In eight small radicals in r²SCAN, each element's largest principal values were on average within 3% of those of PySCF with all electrons. In another, whose spin lies in a p orbital of O, r²SCAN's isotropic part there was 50% too large, and HSE06's 4%. At a Zn with spin in its d shell, the core's term that is left out can exceed the isotropic coupling. In six defects' cells in r²SCAN, four k-points moved the largest isotropic coupling by at most 3%, though in three the gap closed, so a larger cell, which wasn't tried, might not hold the electron so. LAK's and HSE06's values are at r²SCAN's structure, and would differ at their own. No second code has repeated a film.", "lab_check": "Against the largest principal values at ten nuclei, of interstitial Zn in ZnSe, H in CaF₂, muonium in MgO and the radicals ZnH, GaO and InO, HSE06's median miss was 5%, with eight within 30%, which passes our bars of 15% and three quarters. r²SCAN's was 5%, and LAK's 6%. But the only Ga and In among them, in GaO and InO, were 46 and 68% too small in HSE06, 30 and 44% in r²SCAN, and 10 and 12% in LAK. We found no measured coupling of a vacancy, or in a film.", "series": "Hyperfine couplings: added H atoms in amorphous In–Zn oxide (In:Zn = 1:5)", "cell": {"name": "cell 2, site 79", "atoms_with_no_defect": "In12 Zn60 O78", "side_Å": 12.24, "film's_density_g/cm³": 5.92}, "charge": "0", "hydrogen_is": "H on metal", "about_this_form": ["This form is a minimum in r²SCAN, but not in HSE06. Relaxing it in HSE06 in our DFT code led to another structure, with a move of 2.1 Å and a formation energy about 1.7 eV lower, whose highest electron lies in the conduction band. All values here, HSE06's included, are at r²SCAN's structure."], "electrons": "one fewer than O²⁻, OH⁻, H⁻ and H₂ need, as with a neutral H atom or a hole on O", "energy_over_the_mean_of_the_two_neighbouring_charges'_forms_(at_−1,_the_one_that_was_searched_as_H⁻_on_metal)_in_HSE06_in_dft,_which_is_positive_if_this_form_is_never_the_stable_one_eV": 2.27, "spin's_spread": {"r²SCAN": 0.069, "LAK": 0.07, "HSE06": 0.052}, "atom_with_the_most_spin_in_its_sphere": {"r²SCAN": "H 150", "LAK": "H 150", "HSE06": "H 150"}, "nuclei,_which_are_any_H_and_the_atoms_with_the_most_spin_or_contact_density": [{"nucleus": "¹H of atom 150", "neighbours_(and_how_many_O_each_metal_has)": "Zn at 1.64 Å (4 O), Zn at 1.78 Å (3 O); nearest O at 2.18 and 2.37 Å", "spin_in_s,_p_and_d": {"r²SCAN": "0.165 0.001 0.000", "LAK": "0.164 0.000 0.000", "HSE06": "0.203 0.000 0.000"}, "isotropic_coupling_MHz": {"HSE06": 781}, "principal_values_MHz": {"HSE06": [779, 782, 783]}}, {"nucleus": "¹⁷O of atom 136", "neighbours_(and_how_many_O_each_metal_has)": "Zn at 1.97 Å (4 O), Zn at 2.04 Å (4 O), In at 2.11 Å (5 O), Zn at 2.18 Å (4 O); H at 2.18 Å", "from_the_defect_Å": 2.18, "in_the_perfect_film": "Zn at 1.97 Å (4 O), Zn at 2.04 Å (4 O), Zn at 2.11 Å (4 O), In at 2.11 Å (5 O)", "moved_from_there_Å": 0.17, "spin_in_s,_p_and_d": {"r²SCAN": "0.006 0.120 0.000", "LAK": "0.006 0.126 0.000", "HSE06": "0.007 0.133 0.000"}, "isotropic_coupling_MHz": {"HSE06": -50}, "principal_values_MHz": {"HSE06": [-24, -25, -101]}}, {"nucleus": "¹⁷O of atom 109", "neighbours_(and_how_many_O_each_metal_has)": "Zn at 2.00 Å (4 O), Zn at 2.04 Å (4 O), Zn at 2.16 Å (4 O), In at 2.19 Å (5 O)", "from_the_defect_Å": 2.37, "in_the_perfect_film": "Zn at 2.03 Å (4 O), Zn at 2.06 Å (4 O), Zn at 2.11 Å (4 O), In at 2.21 Å (5 O)", "moved_from_there_Å": 0.18, "spin_in_s,_p_and_d": {"r²SCAN": "0.005 0.113 0.000", "LAK": "0.005 0.116 0.000", "HSE06": "0.006 0.124 0.000"}, "isotropic_coupling_MHz": {"HSE06": -43.9}, "principal_values_MHz": {"HSE06": [-20.1, -20.5, -91.0]}}, {"nucleus": "⁶⁷Zn of atom 42", "neighbours": "O at 1.93, 1.96, 2.16 and 2.18 Å; H at 1.64 Å; nearest metal Zn at 2.83 Å", "from_the_defect_Å": 1.64, "in_the_perfect_film": "O at 1.95, 1.96, 2.04 and 2.06 Å; nearest metal Zn at 2.96 Å", "moved_from_there_Å": 0.03, "spin_in_s,_p_and_d": {"r²SCAN": "-0.001 0.003 0.068", "LAK": "-0.001 0.002 0.073", "HSE06": "-0.001 0.006 0.063"}, "isotropic_coupling_MHz": {"HSE06": -7.6}, "principal_values_MHz": {"HSE06": [11.2, -13.3, -20.6]}}, {"nucleus": "⁶⁷Zn of atom 38", "neighbours": "O at 1.92, 1.99 and 1.99 Å; H at 1.78 Å; nearest metal Zn at 2.83 Å", "from_the_defect_Å": 1.78, "in_the_perfect_film": "O at 1.91, 1.95 and 1.97 Å; nearest metal Zn at 2.94 Å", "moved_from_there_Å": 0.13, "spin_in_s,_p_and_d": {"r²SCAN": "-0.005 0.010 0.031", "LAK": "-0.004 0.010 0.032", "HSE06": "-0.005 0.013 0.030"}, "isotropic_coupling_MHz": {"HSE06": -25.6}, "principal_values_MHz": {"HSE06": [-12.6, -30.9, -33.4]}}, {"nucleus": "¹¹⁵In of atom 2", "neighbours": "O at 2.11, 2.11, 2.12, 2.17 and 2.32 Å; nearest metal Zn at 2.89 Å", "from_the_defect_Å": 2.74, "in_the_perfect_film": "O at 2.11, 2.11, 2.12, 2.17 and 2.29 Å; nearest metal Zn at 2.87 Å", "moved_from_there_Å": 0.02, "spin_in_s,_p_and_d": {"r²SCAN": "-0.002 -0.002 0.000", "LAK": "-0.002 -0.003 0.000", "HSE06": "-0.002 -0.003 -0.001"}, "isotropic_coupling_MHz": {"HSE06": -51.6}, "principal_values_MHz": {"HSE06": [-50.0, -51.3, -53.5]}}, {"nucleus": "¹¹⁵In of atom 8", "neighbours": "O at 2.09, 2.13, 2.16, 2.19 and 2.24 Å; nearest metal Zn at 2.97 Å", "from_the_defect_Å": 3.26, "in_the_perfect_film": "O at 2.09, 2.13, 2.16, 2.21 and 2.22 Å; nearest metal Zn at 2.96 Å", "moved_from_there_Å": 0.03, "spin_in_s,_p_and_d": {"r²SCAN": "-0.002 -0.002 0.000", "LAK": "-0.002 -0.002 0.000", "HSE06": "-0.002 -0.002 0.000"}, "isotropic_coupling_MHz": {"HSE06": -47.9}, "principal_values_MHz": {"HSE06": [-47.0, -48.0, -48.5]}}], "ESR_pattern's_standard_deviation_mT": {"whole": {"r²SCAN": 13.5, "LAK": 13.8, "HSE06": 15.7}, "without_the_nucleus_that_adds_most": {"r²SCAN": 7.1, "LAK": 7.9, "HSE06": 7.2}}, "run_times": ["r²SCAN single point with spin, and hyperfine couplings, in VASP (151 atoms): 1,809 s on 16 vCPUs (AMD EPYC).", "LAK single point with spin, and hyperfine couplings, in VASP (151 atoms): 1,833 s on 16 vCPUs (AMD EPYC).", "HSE06 single point with spin, and hyperfine couplings, in VASP (151 atoms): 2,865 s on 32 vCPUs (AMD EPYC)."]}